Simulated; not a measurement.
{"material": "amorphous SiO₂/largely crystalline HfO₂ with an oxide layer of 50% Bi and 50% Zr", "family": "dipole layers between amorphous silica and largely crystalline hafnia", "design": {"dopant": "Bi", "codopant": "Zr", "share": 50}, "added_cations_1e14_per_cm2": {"Bi": 3.63, "Zr": 3.63}, "method": "Learned potentials made this structure. NEP89 quenched the two films, and PET-MAD relaxed them, and then, with every mass set to 25 u, melted the middle of the stack at 5000 K, held it at 3200 K for 4.5 ps, cooled it to 1400 K in 9 ps and then to 100 K, and relaxed it. r²SCAN at 500 eV (PAW, Γ point, dipole correction) then relaxed it for up to 12 steps, towards 0.12 eV/Å. Atoms tagged 0 stayed where the potentials put them, and those tagged 2 moved as one body. The undoped stacks' and crystalline oxides' values were calculated beforehand in the DFT code, with the same PAW files. A threshold shift is the vacuum step of a blank, which is the same stack with a layer of HfO₂, less this stack's.", "check_against_measurements": "This method missed its check: for six elements, differences between mean shifts were 0.32 V off, where 0.25 was allowed and predicting no change gives 0.44. That supports a large change's direction, and not its size. The other quantities are unchecked. No measured shift was compared for Bi. No measured shift was compared for Zr.", "limits": "There is no silicon channel, gate metal or fixed charge, and the layer was put at the interface by hand. The potentials have no explicit long-range electrostatics. PET-MAD's energies favour large dipoles more than r²SCAN's do, so it probably exaggerates differences between layers. The slab's free faces can set its gap. The melt's height is fixed by an assumed volume for each oxide, which the added thickness mostly repeats.", "note": "This is one small glass. Its step scatters from glass to glass by 0.6 to 1.2 V, depending on the layer, so only the mean of many is a prediction. A state's shares are as the DFT code divides it among the atoms, and another division would give other shares.", "zero_of_the_shifts": "The blank only adds HfO₂ to HfO₂, which should shift nothing, yet its vacuum step lies 0.26 ± 0.05 V from that of the stack with no layer, for an unknown cause. So the zero of these shifts is unsure by about that much, and those from the blank were mostly more negative than the measured ones.", "threshold_shift_of_all_cells_V": {"mean": -0.333, "standard_error": 0.068, "cells": 127, "mean_from_the_stack_with_no_layer": -0.069}, "r2SCAN": {"vacuum_step_hafnia_less_silica_eV": -0.86, "slab_gap_eV": 3.638, "highest_filled_state_shares": {"O": 0.93, "Si": 0.07, "Hf": 0.0, "Bi": 0.0, "Zr": 0.0}, "lowest_empty_state_shares": {"O": 0.45, "Si": 0.03, "Hf": 0.05, "Bi": 0.4, "Zr": 0.07}, "threshold_shift_V": -0.479, "largest_force_left_eV_per_angstrom": 0.068, "dopants": {"Bi": {"effective_coordination_number": 4.49, "oxygen_bond_angstrom": 2.249, "share_of_its_oxygens_on_Si": 0.3, "share_of_its_oxygens_on_Hf": 0.75}, "Zr": {"effective_coordination_number": 5.41, "oxygen_bond_angstrom": 2.077, "share_of_its_oxygens_on_Si": 0.32, "share_of_its_oxygens_on_Hf": 0.63}}, "Si_O_Si_bridges": 41, "oxygens_on_one_Si": 13, "O_O_bonds": 0}, "structure_from_the_learned_potentials": {"cell_angstrom": [10.5, 10.5, 30.0], "elements": "O Si O O O O Si O O O Si O O O Si O O Si O Si O Si O O O Si O Si Si O Si Si O O O O Si O O O O O Si O O O O O Si Si Si Si O O O O O O O O Si O O Si Si Si O O Si O Si O Hf O O O Hf Hf Hf O O O Hf Hf O O O Hf Hf O O Hf O O O O Hf O O Hf Hf Hf O O O O O O Hf O Hf O O O O O Hf O Hf Hf O Hf O Hf O O O O O O Hf O Hf O O O O O Hf Hf O O O O Bi Zr Zr O Bi O O O O O O O Bi O O O O O O Zr Zr Bi", "tags": "1010111101100101101110101000101111011100001000010010101001000001011011002222222111221221121211111221122211222111212121212121212122112212121112111111111111111111111111", "positions_angstrom": [[8.188, 1.966, 13.688], [9.276, 6.598, 9.119], [1.69, 10.056, 10.978], [2.996, 5.014, 5.402], [8.326, 2.704, 11.132], [7.559, 7.751, 12.768], [0.908, 2.412, 12.674], [9.767, 9.052, 11.805], [1.563, 6.036, 7.133], [8.951, 6.609, 10.756], [0.648, 9.841, 12.208], [9.256, 2.443, 7.687], [2.486, 1.594, 9.127], [5.724, 9.389, 13.957], [8.118, 1.306, 7.576], [6.676, 0.518, 11.532], [5.104, 4.954, 12.758], [5.619, 5.34, 8.673], [3.917, 0.766, 11.477], [2.945, 0.266, 10.302], [0.357, 0.862, 12.901], [3.418, 9.474, 7.656], [4.268, 4.596, 15.091], [8.483, 7.932, 8.601], [6.607, 7.677, 19.039], [4.455, 5.193, 6.105], [5.246, 6.572, 5.743], [1.819, 4.564, 6.47], [6.225, 9.553, 15.537], [4.248, 5.209, 7.763], [5.339, 1.39, 11.959], [0.824, 2.167, 9.761], [2.086, 2.942, 13.635], [1.529, 2.524, 11.187], [0.328, 7.123, 9.066], [3.072, 5.673, 11.626], [6.007, 7.955, 13.213], [5.27, 1.85, 13.526], [0.644, 3.569, 8.974], [4.739, 2.2, 7.819], [10.146, 8.079, 6.691], [4.772, 8.794, 7.08], [9.096, 7.547, 12.127], [6.522, 4.073, 8.154], [7.016, 1.912, 6.542], [3.622, 9.763, 9.259], [6.17, 6.789, 8.201], [5.725, 2.567, 10.874], [5.922, 2.996, 7.063], [5.887, 7.631, 6.828], [7.158, 1.77, 10.514], [8.675, 8.676, 7.175], [1.37, 9.076, 13.414], [8.685, 10.321, 7.224], [10.32, 1.015, 9.71], [0.257, 4.085, 6.366], [2.465, 3.141, 6.991], [10.177, 3.437, 12.829], [2.119, 8.528, 7.509], [7.323, 1.287, 8.99], [10.026, 3.853, 7.82], [3.101, 0.407, 6.923], [5.366, 3.873, 5.803], [4.652, 5.968, 11.548], [0.922, 7.451, 7.572], [8.575, 3.171, 12.694], [7.776, 4.507, 13.113], [9.201, 5.213, 8.22], [5.836, 1.965, 15.068], [5.388, 5.445, 10.229], [3.167, 1.871, 7.671], [7.318, 8.254, 6.338], [9.704, 2.279, 23.068], [8.35, 9.283, 24.529], [3.099, 5.779, 24.539], [8.349, 5.779, 24.53], [9.717, 5.778, 23.062], [7.048, 4.027, 24.168], [9.717, 9.28, 23.06], [7.002, 5.843, 20.611], [7.743, 5.912, 15.817], [1.129, 7.533, 18.899], [1.802, 7.529, 24.169], [7.054, 7.53, 24.16], [9.641, 5.914, 20.946], [8.291, 0.543, 22.578], [5.9, 2.281, 24.597], [0.312, 9.377, 19.075], [2.667, 7.336, 20.378], [3.041, 4.022, 22.587], [9.757, 0.682, 19.003], [1.795, 0.531, 24.176], [1.816, 5.438, 19.976], [6.755, 0.075, 19.608], [2.385, 6.243, 14.39], [2.482, 5.377, 17.046], [3.057, 0.577, 20.443], [0.647, 2.279, 24.598], [5.57, 4.027, 22.784], [2.981, 3.832, 20.479], [0.747, 5.687, 18.114], [4.465, 5.78, 23.066], [0.321, 4.027, 22.785], [5.909, 5.784, 24.588], [9.88, 1.79, 16.306], [4.196, 2.203, 21.008], [3.053, 7.532, 22.584], [5.569, 0.533, 22.784], [4.453, 2.281, 23.075], [1.784, 9.402, 20.501], [0.848, 7.634, 14.706], [4.184, 5.763, 20.908], [5.91, 9.278, 24.59], [6.812, 4.249, 18.486], [5.58, 7.531, 22.772], [9.296, 2.204, 21.034], [7.048, 0.532, 24.167], [2.263, 2.54, 17.073], [4.464, 9.281, 23.068], [5.342, 9.272, 19.058], [3.091, 2.282, 24.557], [8.379, 7.316, 20.14], [8.292, 4.02, 22.58], [5.498, 5.82, 19.188], [0.658, 5.783, 24.592], [9.394, 9.205, 20.869], [3.098, 9.282, 24.54], [9.013, 6.071, 18.374], [0.321, 0.534, 22.785], [3.04, 0.543, 22.589], [3.819, 3.74, 16.972], [4.606, 2.003, 16.106], [1.796, 4.027, 24.175], [8.341, 2.281, 24.547], [10.414, 3.847, 18.393], [0.332, 7.53, 22.775], [4.014, 7.526, 18.965], [8.304, 7.532, 22.575], [8.445, 0.489, 20.481], [8.873, 7.513, 16.717], [1.332, 10.474, 17.77], [0.657, 9.277, 24.591], [4.187, 4.048, 18.916], [5.112, 5.808, 17.152], [3.083, 10.488, 16.536], [3.772, 6.71, 15.98], [3.065, 4.678, 13.409], [6.653, 3.324, 15.43], [9.159, 0.476, 14.88], [9.067, 8.516, 18.482], [10.155, 8.81, 15.804], [6.71, 0.644, 15.526], [5.502, 6.987, 14.47], [7.554, 8.755, 15.816], [10.014, 6.959, 13.318], [2.561, 8.299, 16.018], [8.279, 4.187, 17.004], [3.861, 0.158, 18.586], [0.056, 6.353, 16.293], [4.414, 9.407, 20.876], [1.854, 2.175, 19.879], [5.134, 9.265, 16.709], [5.089, 7.506, 11.937], [0.555, 1.983, 17.958], [6.424, 5.091, 14.429], [8.445, 4.18, 20.325]]}, "structure_after_r2SCAN": {"cell_angstrom": [10.5, 10.5, 30.0], "elements": "O Si O O O O Si O O O Si O O O Si O O Si O Si O Si O O O Si O Si Si O Si Si O O O O Si O O O O O Si O O O O O Si Si Si Si O O O O O O O O Si O O Si Si Si O O Si O Si O Hf O O O Hf Hf Hf O O O Hf Hf O O O Hf Hf O O Hf O O O O Hf O O Hf Hf Hf O O O O O O Hf O Hf O O O O O Hf O Hf Hf O Hf O Hf O O O O O O Hf O Hf O O O O O Hf Hf O O O O Bi Zr Zr O Bi O O O O O O O Bi O O O O O O Zr Zr Bi", "tags": "1010111101100101101110101000101111011100001000010010101001000001011011002222222111221221121211111221122211222111212121212121212122112212121112111111111111111111111111", "positions_angstrom": [[8.045, 1.578, 13.753], [9.276, 6.598, 9.119], [1.633, 9.898, 10.932], [2.996, 5.014, 5.402], [8.355, 2.363, 11.226], [7.457, 7.514, 12.658], [0.776, 2.165, 12.707], [9.707, 8.849, 11.77], [1.563, 6.036, 7.133], [8.922, 6.47, 10.715], [0.608, 9.602, 12.161], [9.256, 2.443, 7.687], [2.486, 1.594, 9.127], [5.668, 9.079, 13.889], [8.118, 1.306, 7.576], [6.558, 0.255, 11.385], [4.96, 4.728, 12.676], [5.619, 5.34, 8.673], [3.786, 0.715, 11.465], [2.844, 0.203, 10.276], [0.258, 0.604, 12.827], [3.418, 9.474, 7.656], [4.117, 4.09, 14.868], [8.483, 7.932, 8.601], [6.583, 6.962, 18.766], [4.455, 5.193, 6.105], [5.246, 6.572, 5.743], [1.819, 4.564, 6.47], [6.263, 9.097, 15.429], [4.248, 5.209, 7.763], [5.279, 1.163, 11.893], [0.8, 2.128, 9.705], [2.002, 2.615, 13.632], [1.342, 2.446, 11.209], [0.328, 7.123, 9.066], [2.958, 5.42, 11.47], [5.914, 7.64, 13.158], [5.282, 1.467, 13.473], [0.644, 3.569, 8.974], [4.739, 2.2, 7.819], [10.146, 8.079, 6.691], [4.772, 8.794, 7.08], [9.012, 7.358, 12.106], [6.522, 4.073, 8.154], [7.016, 1.912, 6.542], [3.622, 9.763, 9.259], [6.17, 6.789, 8.201], [5.732, 2.416, 10.926], [5.922, 2.996, 7.063], [5.887, 7.631, 6.828], [7.127, 1.585, 10.535], [8.675, 8.676, 7.175], [1.309, 8.828, 13.376], [8.685, 10.321, 7.224], [10.4, 0.91, 9.507], [0.257, 4.085, 6.366], [2.465, 3.141, 6.991], [10.037, 3.138, 13.035], [2.119, 8.528, 7.509], [7.323, 1.287, 8.99], [10.026, 3.853, 7.82], [3.101, 0.407, 6.923], [5.366, 3.873, 5.803], [4.526, 5.767, 11.492], [0.922, 7.451, 7.572], [8.452, 2.823, 12.804], [7.564, 4.109, 13.14], [9.201, 5.213, 8.22], [5.925, 1.488, 14.971], [5.383, 5.346, 10.218], [3.167, 1.871, 7.671], [7.318, 8.254, 6.338], [9.706, 1.539, 22.736], [8.351, 8.543, 24.196], [3.1, 5.038, 24.206], [8.35, 5.038, 24.197], [9.718, 5.038, 22.729], [7.049, 3.286, 23.835], [9.718, 8.54, 22.727], [6.997, 5.107, 20.32], [7.705, 5.44, 15.654], [1.139, 6.89, 18.643], [1.804, 6.788, 23.836], [7.055, 6.789, 23.827], [9.644, 5.173, 20.602], [8.292, -0.197, 22.246], [5.901, 1.541, 24.264], [0.295, 8.708, 18.735], [2.737, 6.728, 20.039], [3.042, 3.281, 22.255], [9.691, -0.02, 18.647], [1.796, -0.209, 23.843], [1.845, 4.782, 19.681], [6.713, -0.678, 19.376], [2.367, 5.922, 14.293], [2.436, 4.79, 16.86], [2.973, -0.088, 20.113], [0.648, 1.539, 24.265], [5.571, 3.286, 22.451], [3.001, 3.171, 20.168], [0.687, 5.072, 17.916], [4.466, 5.039, 22.733], [0.322, 3.286, 22.453], [5.91, 5.044, 24.256], [9.875, 1.214, 16.105], [4.18, 1.494, 20.675], [3.054, 6.791, 22.251], [5.57, -0.207, 22.451], [4.454, 1.54, 22.742], [1.726, 8.746, 20.203], [0.864, 7.309, 14.65], [4.217, 5.104, 20.559], [5.911, 8.537, 24.257], [6.87, 3.605, 18.149], [5.581, 6.79, 22.439], [9.324, 1.465, 20.699], [7.049, -0.208, 23.834], [2.229, 1.903, 16.824], [4.465, 8.54, 22.735], [5.332, 8.568, 18.749], [3.092, 1.542, 24.224], [8.349, 6.611, 19.909], [8.293, 3.28, 22.247], [5.554, 5.093, 18.852], [0.659, 5.042, 24.26], [9.417, 8.507, 20.581], [3.1, 8.542, 24.207], [9.015, 5.449, 18.094], [0.322, -0.207, 22.452], [3.041, -0.198, 22.256], [3.761, 3.127, 16.671], [4.638, 1.409, 15.958], [1.797, 3.286, 23.842], [8.342, 1.541, 24.215], [10.397, 3.22, 18.198], [0.333, 6.79, 22.442], [3.959, 6.797, 18.436], [8.306, 6.791, 22.242], [8.434, -0.25, 20.165], [8.848, 6.965, 16.517], [1.447, 9.949, 17.685], [0.658, 8.536, 24.258], [4.211, 3.379, 18.593], [5.196, 5.132, 16.777], [3.098, 10.041, 16.336], [3.661, 6.224, 16.024], [2.923, 4.369, 13.227], [6.535, 2.912, 15.416], [9.117, -0.068, 14.712], [8.976, 7.874, 18.299], [10.212, 8.406, 15.895], [6.789, 0.178, 15.505], [5.442, 6.665, 14.414], [7.608, 8.286, 15.578], [9.913, 6.756, 13.299], [2.521, 7.869, 15.958], [8.331, 3.638, 16.664], [3.932, -0.433, 18.355], [0.056, 5.876, 16.074], [4.294, 8.513, 20.515], [1.815, 1.542, 19.637], [5.181, 8.713, 16.559], [4.925, 7.296, 11.918], [0.516, 1.361, 17.78], [6.183, 4.718, 14.455], [8.439, 3.438, 20.0]]}, "run_times": ["melt and quench of 2 cells with the learned potential PET-MAD, 64 runs (166 atoms): 2,964 to 5,564 s each on 4 vCPUs (AMD EPYC).", "r²SCAN relaxation, 128 runs (166 atoms): 110 to 725 s each on 16 vCPUs (AMD EPYC, Intel Xeon).", "HSE06 single point, 4 runs (166 atoms): 494 to 808 s each on 16 vCPUs (AMD EPYC, Intel Xeon)."]}